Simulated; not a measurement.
{"formula": "ZnGa2Br8", "space_group": "C2/m", "property": "refractive index and optical absorption", "method": {"name": "r²SCAN+rVV10 by independent particles, moved to HSE06's gap, without excitons, local fields, phonons or spin–orbit coupling", "program": "dft", "known_error": "In our tests on 54 crystals with direct gaps over 1.2 eV, it missed the refractive index measured below the gap by 3% on average, while Abbe numbers were about a quarter too high, and absorption near the edge was often only half the measured."}, "notes": ["Local fields would lower the index and the absorption most for light polarised perpendicular to its chains.", "The onsets rest on HSE06's gap, which is too narrow in such halides, and leave out excitons, which lower a real edge and so take back part of that error. In our tests on five, that gap lay from 1.5 eV under the measured edge of absorption to 0.3 above it.", "The remaining notes are on the crystal's structure and ground state.", "The gap of a halide in r²SCAN+rVV10 is typically 25 to 35% too narrow, by our tests."], "caution": "Some of these results are doubtful; see the notes after them.", "structure": {"cell": {"a": 13.263, "b": 7.972, "c": 6.25, "beta": 91.63}, "sites": [["Zn", "2a", 0, 0, 0], ["Ga", "4i", 0.1764, 0, 0.6178], ["Br", "4i", 0.1734, 0, 0.2433], ["Br", "4i", 0.3417, 0, 0.7313], ["Br", "8j", 0.0821, 0.2248, 0.7628]], "relaxed_in": "r²SCAN+rVV10", "starting_structure": "a calculated one from the Alexandria database"}, "values": {"refractive_index_at_long_wavelengths": 1.91, "electronic_permittivity": 3.65, "refractive_index_at_589_nm": 1.96, "refractive_index_at_589_nm_by_polarisation": {"along b": 1.91, "at 33° from a": 1.97, "at 32° from c": 2.0}, "birefringence_at_long_wavelengths": 0.082, "birefringence_at_589_nm": 0.091, "abbe_number": 26, "onset_of_direct_absorption_at_1_per_μm_eV": 4.26, "onset_above_band_gap_eV": 0.1, "onset_of_direct_absorption_at_10_per_μm_eV": 4.91, "direct_absorption_at_589_nm_per_μm": 0, "efficiency_of_an_ideal_solar_cell_0.5_μm_thick_by_direct_absorption_percent": 0.0}, "ground_state": {"method": "r²SCAN+rVV10", "program": "dft", "energy_above_hull_meV_per_atom": 11, "magnetic_order": "none"}, "notes_on_the_results": {"notes": ["Every transition is moved up by 0.75 eV, which makes the least direct gap 4.19 eV, as in HSE06. The band gap in HSE06 is 4.16 eV, and without phonons nothing is absorbed between the two.", "The transition across r²SCAN+rVV10's least direct gap, at Γ, is allowed: its Kane energy 2|p|²/m is 1.22 eV, as a mean over polarisations. That is summed over the 2 transitions within about 0.03 eV of the lowest. Another strong transition lies only 0.08 eV higher, and isn't counted.", "Some polarisation reaches 1 per μm at 4.21 eV, and at 4.46 eV all of them do, a spread of 0.24 eV. The first polarisation lies along b and the last at 6° from a, 90° apart.", "Up to 11 eV, the mean ε₂, smoothed by 0.1 eV, has peaks of 5.3 at 7.7 eV and 5.4 at 9.4 eV.", "Spin–orbit coupling, which is left out, narrows the band gap by 0.09 eV, and may move the onsets by as much.", "The remaining notes are on the crystal's structure and ground state.", "The crystal's relaxation moved far from the starting structure."]}, "run_times": {"this_property": ["HSE06 single point with band energies (11 atoms, 18 k-points, bands at 7 k-points): 22 s on 16 vCPUs (Intel Xeon).", "r²SCAN+rVV10 single point with independent-particle optics (11 atoms, 50 k-points, 106 bands, k·p interpolation between the k-points): 1.9 min on 4 vCPUs (Intel Xeon).", "r²SCAN+rVV10 single point with independent-particle optics (11 atoms, 50 k-points, 1 k-point for the optics, 25 empty bands): 57 s on 4 vCPUs (Intel Xeon).", "Together these used 17 vCPU-minutes."]}}